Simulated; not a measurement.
{"formula": "ZnSnSb2", "space_group": "I-42d", "property": "a calculation that gave no result", "of": "the electronic and static permittivities, Born charges and optical vibrations at Γ", "method": {"name": "the dielectric response, starting from the crystal as relaxed in PBE0", "program": "our DFT code", "in_general": "Perturbation theory gives the electronic permittivity and, except in most magnets, the Born charges. Where it can't take the ground state's functional, another stands in. Harmonic vibrations give the ions' part. Against measurements, r²SCAN's electronic permittivity was typically 5% off (HSE06's 2%), at worst 31% high or 66% low, and the top frequency 3%. Across 120 crystals, r²SCAN's static permittivity was typically 4% off below 20, and 21% above. Our DFT code gives the electrons' response and force constants. A repeat uses VASP. Our own scripts take slopes where runs give only forces or Berry phases, impose symmetry and sum rules, find the modes, and apply Gonze and Lee's formulas."}, "notes": ["Its times may leave out other runs that it had begun."], "structure": {"cell": {"a": 6.315, "c": 12.664}, "sites": [["Zn", "4a", 0, 0, 0], ["Sn", "4b", 0, 0, 0.5], ["Sb", "8d", 0.2278, 0.25, 0.125]], "relaxed_in": "PBE0", "starting_structure": "a calculated one from the Materials Project"}, "notes_on_the_results": {"notes": ["The electrons, or their response, did not reach self-consistency."]}, "run_times": {"this_calculation": ["Our DFT code, PBE0 DFPT Γ-point phonons with their ground state, with its SCF unconverged, 2 runs (8 atoms, 16 k-points): 8 to 74 s each on 16 vCPUs (AMD EPYC)."]}}